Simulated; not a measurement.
{"formula": "Tl4V2O7", "space_group": "P-3m1", "property": "dielectric response", "method": {"name": "r²SCAN perturbation theory, at 0 K", "program": "dft", "known_error": "In our tests against measurements, in r²SCAN, electronic permittivities under 5, in transition metals' compounds, were typically 10% off (4 crystals), and static ones from 20 to 40 were 16% off (20, mostly measured at room temperature)."}, "notes": ["The indices and the reflectance, at normal incidence, hold well below the gap and above the vibrations, and the polarisability is by Clausius and Mossotti's relation. A single permittivity is a mean over directions, and the single index and the reflectance follow from the mean electronic permittivity. The principal indices are listed lowest first, and the birefringence is their spread.", "Tensors have x along a and y in the plane of a and b, and a Born tensor is that of the atom at its site's listed position, with a row for each direction of the field. An element's sites are numbered in the structure's order.", "The listed frequencies are harmonic, at Γ and transverse, with each degenerate set given once. Stability away from Γ wasn't calculated.", "The values leave out spin–orbit coupling.", "The remaining notes are on the crystal's structure and ground state.", "In our tests on thirteen oxides of pentavalent V, the gap in r²SCAN was from 13% narrower than the measured one to 30% wider, and more often wider.", "With spin–orbit coupling a gap in r²SCAN is usually too narrow, so it needn't be nearer the real one than the gap without."], "structure": {"cell": {"a": 5.955, "c": 7.734}, "sites": [["Tl", "2d", "1/3", "2/3", 0.0873], ["Tl", "2d", "1/3", "2/3", 0.5778], ["V", "2c", 0, 0, 0.2327], ["O", "1a", 0, 0, 0], ["O", "6i", 0.1556, 0.8444, 0.3014]], "relaxed_in": "r²SCAN", "starting_structure": "a measured one from the Crystallography Open Database"}, "values": {"static_permittivity": 24.6, "electronic_permittivity": 5.0, "ionic_permittivity": 19.6, "refractive_index": 2.24, "principal_refractive_indices": [2.131, 2.286, 2.286], "birefringence": 0.155, "reflectance_below_the_gap": 0.146, "electronic_polarisability_Å3_per_formula_unit": 32.4, "static_permittivity_tensor": [[30.6, 0, 0], [0, 30.6, 0], [0, 0, 12.5]], "electronic_permittivity_tensor": [[5.23, 0, 0], [0, 5.23, 0], [0, 0, 4.54]], "born_charges_e": [{"site": "Tl1", "mean": 1.92, "tensor": [[1.98, 0, 0], [0, 1.98, 0], [0, 0, 1.8]]}, {"site": "Tl2", "mean": 2.07, "tensor": [[2.06, 0, 0], [0, 2.06, 0], [0, 0, 2.1]]}, {"site": "V", "mean": 4.07, "tensor": [[4.33, 0, 0], [0, 4.33, 0], [0, 0, 3.55]]}, {"site": "O1", "mean": -2.06, "tensor": [[-0.69, 0, 0], [0, -0.69, 0], [0, 0, -4.8]]}, {"site": "O2", "mean": -2.34, "tensor": [[-3.5, 1.44, -0.44], [1.44, -1.84, 0.25], [-0.41, 0.24, -1.68]]}], "infrared_active_frequencies_cm-1": [28, 72, 78, 110, 154, 317, 342, 347, 747, 804, 896], "permittivity_that_each_adds": [8.42, 5.74, 1.01, 1.07, 1.84, 0.09, 0.0, 0.28, 0.28, 0.85, 0.01], "other_optical_frequencies_cm-1": [39, 44, 49, 73, 78, 83, 128, 247, 271, 324, 483, 800, 877], "highest_polar_longitudinal_frequency_cm-1": 902}, "ground_state": {"method": "r²SCAN", "program": "dft", "energy_above_hull_meV_per_atom": 0, "magnetic_order": "none"}, "notes_on_the_results": {"notes": ["Of the 19.6 that the ions add to the mean permittivity, 8.42 comes from the vibration at 28 cm⁻¹ (kinetic energy 93% Tl), 5.74 from that at 72 cm⁻¹ (51% O, 27% V and 22% Tl) and 1.84 from that at 154 cm⁻¹ (91% O). The polar vibrations' mean frequency, weighted by what each adds and taken over inverse squares, is 40 cm⁻¹.", "The lowest optical vibration's kinetic energy is 93% Tl, and the highest one's 100% O.", "The structure's symmetry forbids piezoelectricity."]}, "run_times": {"this_property": ["r²SCAN DFPT Γ-point phonons, permittivity and Born charges with their ground state (13 atoms, 100 k-points, further k-points of its own for the field's response): 59 s on 4 vCPUs (AMD EPYC 9R05)."]}}